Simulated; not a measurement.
{"formula": "Cu6Se2S", "space_group": "C2/m", "property": "plasma frequency and Fermi velocity", "method": {"name": "r²SCAN", "program": "The DFT code and BoltzTraP2 26.3.1", "known_error": "In our tests on 28 metals, its plasma frequencies missed the measured ones by 13% in the median and were mostly too high, most of all in the magnets Fe and FeSn, at 1.7 and 2.6 times the measured."}, "notes": ["BoltzTraP2 interpolated the bands from 1009 irreducible k-points. The sums over the Fermi surface are at 300 K, without spin–orbit coupling. The plasma frequency is Drude's, unscreened. All electrons are taken to have one mean free path λ, which isn't calculated. Correlations that make electrons heavier are left out.", "The remaining notes are on the crystal's structure and ground state.", "r²SCAN puts Cu's and Ag's filled d levels too high, so such a compound's gap is typically 0.6 to 1.1 eV too narrow, and can close."], "caution": "Some of these results are doubtful; see the notes after them.", "values": {"plasma_frequency_eV": 0.77, "rms_fermi_velocity_1e5_m_per_s": 1.81, "resistivity_times_mean_free_path_1e-16_ohm_m2": 167, "lowest_plasma_frequency_eV": 0.39, "highest_plasma_frequency_eV": 1.16, "resistivity_times_mean_free_path_along_best_axis_1e-16_ohm_m2": 77.4, "resistivity_times_mean_free_path_along_worst_axis_1e-16_ohm_m2": 551}, "structure": {"cell": {"a": 12.662, "b": 3.872, "c": 7.375, "beta": 120.85}, "sites": [["Cu", "4i", 0.0571, 0, 0.3377], ["Cu", "4i", 0.2835, 0, 0.4266], ["Cu", "4i", 0.3819, 0, 0.8398], ["Se", "4i", 0.1648, 0, 0.7052], ["S", "2a", 0, 0, 0]], "relaxed_in": "r²SCAN", "starting_structure": "a calculated one from the Alexandria database"}, "ground_state": {"method": "r²SCAN", "program": "dft", "energy_above_hull_meV_per_atom": 86, "magnetic_order": "none"}, "notes_on_the_results": {"notes": ["The plasma frequency is 1.16 eV along b, 0.53 at 13° from c and 0.39 at 13° from the normal to the bc plane, with a root mean square of 0.77. On their own k-mesh, these sums have 0.12 states per eV and atom at the Fermi level.", "The resistivity times λ is 77.4 × 10⁻¹⁶ Ω m² along b, 309 at 20° from c and 551 at 20° from the normal to the bc plane, with a harmonic mean of 167.", "In this method it has few carriers, whose number rests on a slight overlap of the bands, so these figures are only rough."]}, "run_times": {"this_property": ["r²SCAN single point with band energies, 5 runs (9 atoms, 288 k-points): from 13 s (bands at 148 k-points) to 55 s (bands at 1,009 k-points) on 16 vCPUs (Intel Xeon), summing to 2.5 min.", "BoltzTraP2, band interpolation and Boltzmann transport, 3 runs (9 atoms, 4 bands): from 3 s (148 irreducible k-points) to 6 s (1,009 irreducible k-points) on 4 vCPUs (AMD EPYC), summing to 12 s.", "Together these used 41 vCPU-minutes."]}}